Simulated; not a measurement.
{"formula": "Cs2KCr2Br7", "space_group": "I4/mmm", "property": "magnetic ground state among collinear orders", "method": {"name": "r²SCAN+U+rVV10 (U = 1 eV on Cr)", "program": "dft", "known_error": "On oxides and halides with a U in our tests, it told rightly whether a magnet has a net moment or is an antiferromagnet in 158 of 184, missed measured ordered moments by 0.3 μB on average, and gave an order to 10 of 11 that really have none. Its competing phases and elements may have used any of our builds. Put on one zero, their energies agreed within 0.13 meV per atom in nine of ten, but about one magnetic run in fifty ended in another state."}, "notes": ["The moments are spins alone, and a site's is that within a sphere whose radius is about 0.4 of its atom's shortest bond.", "A label such as Br1 counts that element's sites, in the structure's order.", "The polarisation is averaged over about 0.1 eV."], "caution": "Some of these results are doubtful; see the notes after them.", "values": {"magnetic_order": "ferromagnetic", "kind_of_order_is_decided_in_this_method": false, "net_moment_μB_per_formula_unit": 8.0, "magnetisation_T": 0.24, "site_moments_μB": {"Cr": 3.68, "Br1": -0.04}, "spin_polarisation_at_fermi_level_percent": 100, "whole_band_gap_of_the_insulating_spin_eV": 4.8, "list_of_orders": [{"order": "parallel spins", "energy_meV_per_magnetic_atom": 0}, {"order": "spins opposed in none of the Cr–Cr pairs at 5.22 Å, none at 5.29 Å and all at 9.38 Å", "energy_meV_per_magnetic_atom": 0.1}, {"order": "spins opposed in all of the Cr–Cr pairs at 5.22 Å, none at 5.29 Å and none at 9.38 Å", "energy_meV_per_magnetic_atom": 27}, {"order": "spins opposed in all of the Cr–Cr pairs at 5.22 Å, none at 5.29 Å and all at 9.38 Å", "energy_meV_per_magnetic_atom": 27}, {"order": "spins opposed in all of the Cr–Cr pairs at 5.22 Å, all at 5.29 Å and half at 9.38 Å", "energy_meV_per_magnetic_atom": 176}]}, "structure": {"cell": {"a": 5.274, "c": 27.753}, "sites": [["Cs", "4e", 0, 0, 0.181], ["K", "2a", 0, 0, 0], ["Cr", "4e", 0, 0, 0.4056], ["Br", "2b", 0, 0, 0.5], ["Br", "4e", 0, 0, 0.3107], ["Br", "8g", 0, 0.5, 0.09]], "relaxed_in": "r²SCAN+U+rVV10 (U = 1 eV on Cr)", "starting_structure": "a calculated one from the Alexandria database"}, "ground_state": {"method": "r²SCAN+U+rVV10", "program": "dft", "energy_above_hull_meV_per_atom": 43}, "notes_on_the_results": {"notes": ["By their coarse meshes of k-points, the list's energies can be several meV off.", "The magnetic order is undecided, since the lowest states are too close to rank with confidence. One of them has opposed spins and no net moment, and the values are for another. The pairs that Br bridges at over 140° are Cr–Br–Cr at 5.24 Å (180°) and 5.27 Å (175°).", "This is the lowest state found from nine collinear starts. The list's distances and energies, per Cr, are from rougher runs with fewer k-points, on the structure relaxed from parallel spins. With the two compared states relaxed and with the full k-points, the best other state lies 0.3 meV per Cr higher. The list leaves out further states, from +53 up.", "The Cr ions lie on a symmetry axis and, by a rough count from the net moment, may have their d level partly filled, and no run started from a Jahn–Teller distortion that alternates from ion to ion. So r²SCAN+U+rVV10 could have missed a gap that needs such a distortion, or an order of the orbitals or charges.", "The electrons with a U may settle in several states, and this is the lowest that a search found in this cell.", "It is a half-metal, with its gap in the minority spin.", "The crystal comes out as a metal with its U, which suits insulators: a U favours moments, and an order of charges or orbitals that would open a gap can be missed."]}}